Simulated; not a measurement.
{"formula": "Nb4Te17I4", "space_group": "C2/c", "property": "relaxed structure and formation energy", "method": {"name": "r²SCAN+rVV10", "program": "dft"}, "notes": ["The values with spin–orbit coupling rest on a further run, with no atom moved. All the others leave it out.", "The hull is built from a list of measured and predicted phases of these elements, in the same method. Most of those were relaxed by a learned potential and then loosely by DFT, which in a few left the potential's cell as it was.", "In our tests the cohesive energies of 22 transition metals missed by 0.4 eV per atom on average, and a compound carries its elements' errors in proportion.", "A label such as Nb1 counts that element's sites, in the structure's order.", "The formation energy is relative to bcc Nb, trigonal Te and solid I₂.", "Our list of phases has no other structure of this formula, so none was compared.", "Without spin–orbit coupling, a narrow gap in r²SCAN+rVV10 of a compound of Sb, Te, Hg or Tl can be too wide as well as too narrow."], "values": {"formation_energy_eV_per_atom": -0.364, "energy_above_hull_meV_per_atom": 4, "cohesive_energy_eV_per_atom": 3.38, "band_gap_eV": 1.05, "gap_is_direct": false, "least_direct_gap_eV": 1.08, "density_g_per_cm3": 5.85, "volume_Å3_per_atom": 34.59, "magnetic_order": "none", "formation_energy_with_spin_orbit_eV_per_atom": -0.356, "band_gap_with_spin_orbit_eV": 0.96, "least_direct_gap_with_spin_orbit_eV": 1.0, "dimensions_of_bonding": 3, "is_polar": false, "nearest_neighbours_Å": {"Nb–Te": 2.75, "Te–Te": 2.75, "Te–I": 3.15}, "neighbours": {"Nb1": "8 Te at 2.75 to 3.00 Å and 1 Nb at 3.16 Å", "Nb2": "8 Te at 2.82 to 2.98 Å and 2 Nb at 3.16 and 3.24 Å", "Te1": "2 Te at 2.86 Å and 2 Nb at 3.00 Å", "Te2, Te3 and Te8": "2 Nb at 2.75 to 2.98 Å, 1 Te at 2.75 to 2.80 Å and 1 I at 3.33 to 3.42 Å", "Te4": "2 Te at 2.77 and 2.79 Å and 1 Nb at 2.91 Å", "Te5": "1 Te at 2.86 Å, 2 Nb at 2.87 and 2.89 Å and 1 I at 3.15 Å", "Te6, Te7 and Te9": "1 Te at 2.75 to 2.80 Å and 2 Nb at 2.80 to 2.95 Å", "I1": "3 Te (1 at 3.33, 1 at 3.39 and 1 at 3.42 Å)", "I2": "1 Te at 3.15 Å"}, "lowest_mixture_of_other_formulas": [{"formula": "NbTe4I", "space_group": "P-1", "share_of_atoms": 0.96, "formation_energy_eV_per_atom": -0.383, "structure_is_by_analogy": true}, {"formula": "Te", "share_of_atoms": 0.04}], "energy_above_that_mixture_meV_per_atom": 4}, "structure": {"cell": {"a": 16.178, "b": 8.265, "c": 26.645, "beta": 103.89}, "sites": [["Nb", "8f", 0.0776, 0.196, 0.3286], ["Nb", "8f", 0.1907, 0.2141, 0.4429], ["Te", "4e", 0, 0.9447, 0.25], ["Te", "8f", 0.0274, 0.3871, 0.4005], ["Te", "8f", 0.0574, 0.0256, 0.9075], ["Te", "8f", 0.0799, 0.4531, 0.8212], ["Te", "8f", 0.0992, 0.2034, 0.2239], ["Te", "8f", 0.128, 0.3039, 0.5306], ["Te", "8f", 0.1992, 0.0433, 0.8676], ["Te", "8f", 0.2241, 0.4747, 0.9885], ["Te", "8f", 0.2297, 0.3721, 0.3533], ["I", "8f", 0.1103, 0.1483, 0.0553], ["I", "8f", 0.1508, 0.4387, 0.7051]], "relaxed_in": "r²SCAN+rVV10", "before_relaxation": {"source": "a calculated one from the Materials Project", "space_group": "C2/c", "cell": {"a": 16.572, "b": 8.471, "c": 27.077, "beta": 104.53}, "sites": [["Nb", "8f", 0.077, 0.1981, 0.3284], ["Nb", "8f", 0.1904, 0.2161, 0.4429], ["Te", "4e", 0, 0.9525, 0.25], ["Te", "8f", 0.027, 0.3787, 0.4002], ["Te", "8f", 0.0611, 0.0207, 0.907], ["Te", "8f", 0.0774, 0.4576, 0.823], ["Te", "8f", 0.097, 0.2071, 0.2249], ["Te", "8f", 0.1311, 0.2939, 0.5303], ["Te", "8f", 0.1987, 0.0334, 0.8672], ["Te", "8f", 0.2205, 0.4815, 0.9906], ["Te", "8f", 0.2252, 0.3743, 0.3544], ["I", "8f", 0.1053, 0.1331, 0.0556], ["I", "8f", 0.1496, 0.4481, 0.7061]]}}, "notes_on_the_results": {"notes": ["DFT reaches this structure both by itself and after a learned potential has taken the relaxation's first steps. No distortion of lower symmetry was looked for, except any that an order of spins or orbitals brings, so the crystal may be unstable against one.", "The relaxed crystal is itself among the listed phases, one from the Materials Project, and the Materials Project or the COD lists a sample in its space group.", "No moments survive from a start with parallel spins.", "The band gap is indirect, from a point near k = (0, 0.61, 0.17) to a point near k = (0.32, 0.46, −0.32). At their nearest, the two edges' k-points lie 0.17 Å⁻¹ apart. The least direct gap lies at a point near k = (0.22, 0.5, −0.28). Here k is in the reciprocal axes of the conventional cell."], "on_the_method": {"known_error": "On compounds with a large volume per atom in our tests, it missed measured formation enthalpies by 0.06 eV per atom and volumes by 1.7% on average. Its competing phases and elements may have used any of our builds. Put on one zero, their energies agreed within 0.13 meV per atom in nine of ten, but about one magnetic run in fifty ended in another state."}}, "run_times": {"relaxation_and_ground_state": ["The learned potential PET-MAD, first guess at the structure, which DFT may not use (50 atoms): 15 s on 4 vCPUs (Intel Xeon).", "r²SCAN+rVV10 single point, 3 runs (50 atoms, 9 k-points): from 12 s to 68 s (spin-polarised) on 16 vCPUs (Intel Xeon), summing to 2.1 min.", "r²SCAN+rVV10 relaxation, 4 runs (50 atoms): from 33 s (9 k-points, 2 steps) to 1.7 min (9 k-points, 12 steps) on 16 vCPUs (Intel Xeon), summing to 3.7 min.", "r²SCAN+rVV10 single point with band energies, 3 runs (50 atoms, 9 k-points): from 1.7 min (bands at 37 k-points) to 2.7 min (bands at 34 k-points) on 16 vCPUs (Intel Xeon), summing to 6.2 min.", "r²SCAN+rVV10+SOC single point with band energies (50 atoms, 9 k-points, bands at 14 k-points): 3.9 min on 16 vCPUs (Intel Xeon).", "Together these used 4.3 vCPU-hours."]}}